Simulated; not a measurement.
{"formula": "K2NaGaP2", "space_group": "Ibam", "property": "phonon spectrum", "method": {"name": "harmonic phonons by finite displacements in r²SCAN+rVV10", "program": "The DFT code for the forces and phonopy 4.13 for the interpolation, with our own scripts for the force constants and sums", "known_error": "In our tests of r²SCAN on insulators without moments, the highest optical frequency at Γ, without any longitudinal shift, was typically 1.3% from the measured one (91 crystals) and the entropy at 298 K 1.2% (62), with nine in ten within about 6 and 4%, but one soft polar mode was 30% too low."}, "notes": ["The force constants are from frozen waves at 5 distinct wavevectors, on a superlattice that is at least 12 Å across.", "The LO–TO splitting is from Born charges and ε∞ found by perturbation theory with r²SCAN.", "The optical frequencies at Γ are without the shift of the longitudinal modes.", "The sums over the modes are given whether or not the crystal survives to each temperature, and leave out anharmonicity and thermal expansion.", "An instability between the calculated wavevectors could be missed, as could a weak one to a uniform strain.", "The Debye temperature is that of a Debye spectrum with the same mean frequency, and can lie far from the usual one, which rests on the sound waves.", "The dispersion's lines are in the reciprocal axes of the conventional cell, and run from Γ up to the wave that doubles the primitive cell. A point with * is interpolated, which is least sure for the lowest branches, and can make a real mode imaginary. At ζ = 0 the longitudinal modes have their shift for that direction.", "Wavevectors q are in the reciprocal axes of the conventional cell. After ≡ comes the shortest equivalent one.", "The remaining notes are on the crystal's structure and ground state.", "The gap in r²SCAN+rVV10 is typically 20 to 30% too narrow, by our tests."], "values": {"has_imaginary_modes": false, "highest_frequency_cm-1": 322, "optical_frequencies_at_gamma_cm-1": [87, 89, 97, 98, 98, 100, 101, 107, 107, 130, 133, 136, 139, 148, 152, 155, 166, 169, 179, 183, 191, 216, 239, 240, 247, 252, 259, 263, 266, 273, 282, 284, 292], "highest_longitudinal_frequency_at_gamma_cm-1": 322, "frequencies_at_zone_boundary_cm-1": {"q = (0, 0, 1) ≡ (0, 1, 0)": [37, 39, 73, 76, 77, 83, 86, 109, 112, 118, 119, 123, 131, 132, 133, 136, 137, 152, 155, 163, 166, 172, 179, 179, 226, 238, 241, 249, 255, 255, 262, 272, 275, 286, 290, 308], "q = (1/2, 1/2, 0)": [55, 64, 66, 78, 81, 84, 95, 96, 107, 108, 109, 109, 123, 124, 132, 137, 152, 152, 154, 169, 173, 184, 187, 198, 210, 220, 242, 247, 254, 257, 259, 271, 278, 293, 299, 305], "q = (0, 1/2, 1/2)": [65, 65, 81, 81, 84, 84, 98, 98, 105, 105, 116, 116, 123, 123, 137, 137, 146, 146, 159, 159, 178, 178, 192, 192, 220, 220, 225, 225, 264, 264, 276, 276, 283, 283, 302, 302], "q = (1/2, 0, 1/2)": [76, 76, 82, 82, 90, 90, 92, 92, 99, 99, 107, 107, 125, 125, 131, 131, 144, 144, 161, 161, 182, 182, 192, 192, 228, 228, 239, 239, 255, 255, 274, 274, 283, 283, 287, 287]}, "dispersion_cm-1": {"(ζ, 0, 0)": {"ζ = 0": [0, 0, 0, 87, 93, 97, 98, 98, 100, 101, 107, 107, 133, 134, 136, 139, 148, 152, 155, 166, 169, 179, 185, 191, 216, 239, 240, 252, 254, 259, 263, 273, 282, 284, 292, 312], "ζ = 1/2*": [54, 66, 73, 74, 81, 82, 90, 99, 105, 109, 111, 111, 117, 123, 135, 137, 151, 154, 155, 169, 172, 184, 187, 198, 210, 220, 242, 247, 254, 257, 259, 272, 279, 294, 300, 304], "ζ = 1": [37, 39, 73, 76, 77, 83, 86, 109, 112, 118, 119, 123, 131, 132, 133, 136, 137, 152, 155, 163, 166, 172, 179, 179, 226, 238, 241, 249, 255, 255, 262, 272, 275, 286, 290, 308]}, "(0, ζ, 0)": {"ζ = 0": [0, 0, 0, 87, 89, 97, 98, 98, 100, 101, 107, 113, 130, 133, 136, 139, 152, 152, 166, 169, 175, 179, 183, 191, 216, 239, 240, 247, 252, 259, 263, 266, 273, 284, 292, 308], "ζ = 1/2*": [23, 26, 49, 78, 85, 88, 88, 104, 109, 109, 112, 123, 132, 133, 133, 137, 149, 152, 161, 164, 169, 177, 179, 185, 222, 239, 240, 248, 253, 257, 262, 269, 274, 285, 291, 308], "ζ = 1": [37, 39, 73, 76, 77, 83, 86, 109, 112, 118, 119, 123, 131, 132, 133, 136, 137, 152, 155, 163, 166, 172, 179, 179, 226, 238, 241, 249, 255, 255, 262, 272, 275, 286, 290, 308]}, "(0, 0, ζ)": {"ζ = 0": [0, 0, 0, 87, 89, 97, 98, 100, 101, 104, 107, 107, 130, 133, 136, 139, 148, 153, 155, 166, 169, 179, 183, 191, 216, 239, 247, 252, 259, 263, 266, 273, 282, 284, 292, 322], "ζ = 1/2*": [62, 68, 76, 83, 85, 91, 96, 101, 102, 107, 114, 119, 121, 122, 135, 141, 144, 149, 158, 160, 176, 179, 190, 193, 220, 220, 225, 226, 263, 265, 272, 281, 283, 287, 294, 307], "ζ = 1": [37, 39, 73, 76, 77, 83, 86, 109, 112, 118, 119, 123, 131, 132, 133, 136, 137, 152, 155, 163, 166, 172, 179, 179, 226, 238, 241, 249, 255, 255, 262, 272, 275, 286, 290, 308]}}, "density_of_states": {"bin_width_cm-1": 20, "percent_of_modes": [0, 1, 2, 7, 12, 13, 9, 9, 8, 7, 2, 6, 7, 8, 8, 2, 0]}, "mean_frequency_cm-1": 169, "mean_frequency_by_element_cm-1": {"K": 110, "Na": 186, "Ga": 159, "P": 224}, "debye_temperature_of_the_mean_frequency_K": 324, "widest_gap_cm-1": 11, "branch_groups": [{"branches": 24, "range_cm-1": [0, 199], "kinetic_energy_percent": {"K": 49, "Ga": 19, "Na": 17, "P": 15}}, {"branches": 12, "range_cm-1": [210, 322], "kinetic_energy_percent": {"P": 69, "Na": 17, "Ga": 12}}], "zero_point_energy_meV_per_atom": 31.4, "vibrational_free_energy_meV_per_atom": {"50 K": 31, "100 K": 27, "200 K": 8, "298 K": -22, "600 K": -156, "1000 K": -394}, "vibrational_entropy_J_per_K_mol_atoms": {"50 K": 3.4, "100 K": 11.4, "200 K": 24.6, "298 K": 33.6, "600 K": 50.5, "1000 K": 63.1}, "isochoric_heat_capacity_J_per_K_mol_atoms": {"50 K": 7.3, "100 K": 15.7, "200 K": 21.7, "298 K": 23.4, "600 K": 24.5, "1000 K": 24.8}, "isochoric_specific_heat_at_298_K_J_per_g_K": 0.603, "mean_on_site_force_constant_N_per_m": {"K": 31, "Na": 51, "Ga": 126, "P": 100}, "rms_displacement_along_one_axis_at_298_K_Å": {"K": 0.147, "Na": 0.128, "Ga": 0.1, "P": 0.106}, "rms_displacement_along_one_axis_at_0_K_Å": {"K": 0.066, "Na": 0.067, "Ga": 0.044, "P": 0.055}, "rms_displacement_by_axis_at_298_K_Å": {"K": {"a": 0.149, "b": 0.138, "c": 0.154}, "Na": {"a": 0.117, "b": 0.148, "c": 0.118}, "Ga": {"a": 0.102, "b": 0.105, "c": 0.093}, "P": {"a": 0.107, "b": 0.114, "c": 0.098}}}, "structure": {"cell": {"a": 6.54, "b": 14.387, "c": 6.35}, "sites": [["K", "8j", 0.2407, 0.1741, 0], ["Na", "4a", 0, 0, 0.25], ["Ga", "4b", 0.5, 0, 0.25], ["P", "8j", 0.2, 0.4075, 0]], "relaxed_in": "r²SCAN+rVV10", "starting_structure": "a measured one from the Crystallography Open Database"}, "ground_state": {"method": "r²SCAN+rVV10", "program": "dft", "energy_above_hull_meV_per_atom": 0, "magnetic_order": "none"}, "notes_on_the_results": {"notes": ["The zone's boundary is listed only where a wave doubles the cell. The softest mode there has 39% of its kinetic energy on Ga, 31% on P, 18% on K and 12% on Na, and moves the atoms mostly along c."]}, "run_times": {"this_property": ["r²SCAN+rVV10 single point (12 atoms, 128 k-points): 20 s on 4 vCPUs (AMD EPYC).", "r²SCAN+rVV10 single point, 47 runs: from 11 s (12 atoms, 128 k-points) to 31 s (24 atoms, 64 k-points) on 16 vCPUs (AMD EPYC), summing to 17 min.", "r²SCAN DFPT permittivity and Born charges with their ground state (12 atoms, 48 k-points, further k-points of its own for the field's response): 33 s on 16 vCPUs (AMD EPYC).", "phonopy, phonon spectrum and thermal properties from given force constants (12 atoms): 9 s on 4 vCPUs (Intel Xeon).", "phonopy, phonon density of states from given force constants (12 atoms): 4 s on 4 vCPUs (Intel Xeon).", "phonopy, phonon dispersion from given force constants (12 atoms): 1 s on 4 vCPUs (Intel Xeon).", "Together these used 4.6 vCPU-hours."]}}